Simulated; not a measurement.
{"series": "A molecule breaks one of a surface atom's bonds (the proton's relay: none; the surface: α-cristobalite SiO₂(101) with 4.9 single silanols per nm²; the site: 1; the bond: to *O (a back bond); the atom's end groups: F₃; the atom's bonds to the solid: 1; the earlier steps: 2 × HF; the reacting element: Hf)", "what_changes": "the etchant", "about": "These values are gathered from the members' own records, and the series may have further members that aren't given here. A pair of members is compared in the methods that have both. The methods disagree on it if two put it in opposite orders, each by more than any stated margin, and it's otherwise too close to tell if one is within that margin. Signs are counted likewise. A percentage is null where the mean size is within the margin. Agreement between methods doesn't show that they're right.", "quantities": [{"quantity": "the largest rise on the whole way from the reactants to the products, any desorption included, in eV", "methods_and_checks": [{"for": ["HCl"], "about": "Plane-wave PAW DFT on slabs in VASP 6.6.1, with no zero-point terms. A learned potential proposed the structures, r²SCAN+rVV10 converged them, and any other method is a single point on those. Where 17 saddles from the same search were set against experiments, mostly for small molecules on silicon and metals, r²SCAN+rVV10's energy from the gas was off by 0.38 eV on average (70% of their mean size), and too low in 16. Against seven measured activation energies of eliminations from silanes, halodisilanes and germanes in the gas, r²SCAN+rVV10 with zero-point terms was off by 0.18 eV on average (8%), and missed our mark on the changes between like reactions (0.28 eV off, or about 100% of their mean size). On those molecules ωB97M-V (7%) and CCSD(T) (5%) met our marks. The highest step of one atom's removal didn't predict the measured activation energies of eight whole etches of Si and SiO₂, and missed our mark. Three of those, all by halogens or their atoms, had a stage for which no path to a stable product was found, and the other five were off by 0.8 eV on average (about 80%). These checks, and any counts of repeated searches, are from calculations in our DFT code, another code. The quickest 26 of 28 steps that were searched afresh in both codes had the same sort of outcome, though in one a search found only a part of the path. Their r²SCAN+rVV10 barriers and other energies differed by a mean 0.018 eV (under 2%), and by at most 0.05 eV but for two reaction energies (0.13 and 0.28 eV), whose searches probably found different products. The other 2 weren't compared. RPBE has no dispersion term, so can put a state that dispersion binds, as it does a large adsorbed molecule, far too high. The methods' agreement is therefore also counted without it. A value “on a cluster” is a hybrid's on the slab, corrected to the named method on a cluster that is cut from it, and so isn't independent of that hybrid's."}, {"for": ["HF", "H₂O"], "about": "Plane-wave PAW DFT on slabs in VASP 6.6.1, with no zero-point terms. A learned potential proposed the structures, r²SCAN+rVV10 converged them, and any other method is a single point on those. Where 17 saddles from the same search were set against experiments, mostly for small molecules on silicon and metals, r²SCAN+rVV10's energy from the gas was off by 0.38 eV on average (70% of their mean size), and too low in 16. Against seven measured activation energies of eliminations from silanes, halodisilanes and germanes in the gas, r²SCAN+rVV10 with zero-point terms was off by 0.18 eV on average (8%), and missed our mark on the changes between like reactions (0.28 eV off, or about 100% of their mean size). On those molecules ωB97M-V (7%) and CCSD(T) (5%) met our marks. The highest step of one atom's removal didn't predict the measured activation energies of eight whole etches of Si and SiO₂, and missed our mark. Three of those, all by halogens or their atoms, had a stage for which no path to a stable product was found, and the other five were off by 0.8 eV on average (about 80%). These checks, and any counts of repeated searches, are from calculations in our DFT code, another code. The quickest 26 of 28 steps that were searched afresh in both codes had the same sort of outcome, though in one a search found only a part of the path. Their r²SCAN+rVV10 barriers and other energies differed by a mean 0.018 eV (under 2%), and by at most 0.05 eV but for two reaction energies (0.13 and 0.28 eV), whose searches probably found different products. The other 2 weren't compared. RPBE has no dispersion term, so can put a state that dispersion binds, as it does a large adsorbed molecule, far too high. The methods' agreement is therefore also counted without it."}], "members": [{"member": "HCl", "note": "Its own record lists a doubt. Its path starts after some of the surface's atoms have changed their bonds, whose barrier wasn't calculated.", "r²SCAN+rVV10": 1.6, "HSE06-D3(BJ)": 1.51, "rev-vdW-DF2": 1.3, "RPBE": 1.03, "ωB97M-V on a cluster": 1.72}, {"member": "HF", "r²SCAN+rVV10": 1.72, "HSE06-D3(BJ)": 1.67, "rev-vdW-DF2": 1.37, "RPBE": 0.8}, {"member": "H₂O", "note": "Its own record lists a doubt.", "r²SCAN+rVV10": 2.4, "HSE06-D3(BJ)": 2.19, "rev-vdW-DF2": 1.95, "RPBE": 1.11}], "agreement": {"margin": 0.03, "all methods but RPBE and ωB97M-V on a cluster": {"on_each_member's_sign": {"agree": 3, "disagree": 0}, "on_each_pair's_order": {"agree": 3, "disagree": 0}}, "all methods": {"on_each_member's_sign": {"agree": 3, "disagree": 0}, "on_each_pair's_order": {"agree": 2, "disagree": 1}}, "HSE06-D3(BJ) against r²SCAN+rVV10": {"on_each_member's_sign": {"agree": 3, "disagree": 0}, "on_each_pair's_order": {"agree": 3, "disagree": 0}, "mean_difference": -0.117, "mean_absolute_difference_as_percent_of_the_mean_size": 6.1, "mean_absolute_difference_in_changes_between_members_as_percent_of_their_mean_size": 20.0}, "rev-vdW-DF2 against r²SCAN+rVV10": {"on_each_member's_sign": {"agree": 3, "disagree": 0}, "on_each_pair's_order": {"agree": 3, "disagree": 0}, "mean_difference": -0.367, "mean_absolute_difference_as_percent_of_the_mean_size": 19.2, "mean_absolute_difference_in_changes_between_members_as_percent_of_their_mean_size": 18.7}, "RPBE against r²SCAN+rVV10": {"on_each_member's_sign": {"agree": 3, "disagree": 0}, "on_each_pair's_order": {"agree": 2, "disagree": 1}, "mean_difference": -0.927, "mean_absolute_difference_as_percent_of_the_mean_size": 48.6, "mean_absolute_difference_in_changes_between_members_as_percent_of_their_mean_size": 90.0}}}, {"quantity": "the adsorption energy, in eV", "methods_and_checks": [{"for": ["HCl"], "about": "Plane-wave PAW DFT on slabs in VASP 6.6.1, with no zero-point terms. A learned potential proposed the structures, r²SCAN+rVV10 converged them, and any other method is a single point on those. Where 17 saddles from the same search were set against experiments, mostly for small molecules on silicon and metals, r²SCAN+rVV10's energy from the gas was off by 0.38 eV on average (70% of their mean size), and too low in 16. Against seven measured activation energies of eliminations from silanes, halodisilanes and germanes in the gas, r²SCAN+rVV10 with zero-point terms was off by 0.18 eV on average (8%), and missed our mark on the changes between like reactions (0.28 eV off, or about 100% of their mean size). On those molecules ωB97M-V (7%) and CCSD(T) (5%) met our marks. The highest step of one atom's removal didn't predict the measured activation energies of eight whole etches of Si and SiO₂, and missed our mark. Three of those, all by halogens or their atoms, had a stage for which no path to a stable product was found, and the other five were off by 0.8 eV on average (about 80%). These checks, and any counts of repeated searches, are from calculations in our DFT code, another code. The quickest 26 of 28 steps that were searched afresh in both codes had the same sort of outcome, though in one a search found only a part of the path. Their r²SCAN+rVV10 barriers and other energies differed by a mean 0.018 eV (under 2%), and by at most 0.05 eV but for two reaction energies (0.13 and 0.28 eV), whose searches probably found different products. The other 2 weren't compared. RPBE has no dispersion term, so can put a state that dispersion binds, as it does a large adsorbed molecule, far too high. The methods' agreement is therefore also counted without it. A value “on a cluster” is a hybrid's on the slab, corrected to the named method on a cluster that is cut from it, and so isn't independent of that hybrid's."}, {"for": ["HF", "H₂O"], "about": "Plane-wave PAW DFT on slabs in VASP 6.6.1, with no zero-point terms. A learned potential proposed the structures, r²SCAN+rVV10 converged them, and any other method is a single point on those. Where 17 saddles from the same search were set against experiments, mostly for small molecules on silicon and metals, r²SCAN+rVV10's energy from the gas was off by 0.38 eV on average (70% of their mean size), and too low in 16. Against seven measured activation energies of eliminations from silanes, halodisilanes and germanes in the gas, r²SCAN+rVV10 with zero-point terms was off by 0.18 eV on average (8%), and missed our mark on the changes between like reactions (0.28 eV off, or about 100% of their mean size). On those molecules ωB97M-V (7%) and CCSD(T) (5%) met our marks. The highest step of one atom's removal didn't predict the measured activation energies of eight whole etches of Si and SiO₂, and missed our mark. Three of those, all by halogens or their atoms, had a stage for which no path to a stable product was found, and the other five were off by 0.8 eV on average (about 80%). These checks, and any counts of repeated searches, are from calculations in our DFT code, another code. The quickest 26 of 28 steps that were searched afresh in both codes had the same sort of outcome, though in one a search found only a part of the path. Their r²SCAN+rVV10 barriers and other energies differed by a mean 0.018 eV (under 2%), and by at most 0.05 eV but for two reaction energies (0.13 and 0.28 eV), whose searches probably found different products. The other 2 weren't compared. RPBE has no dispersion term, so can put a state that dispersion binds, as it does a large adsorbed molecule, far too high. The methods' agreement is therefore also counted without it."}], "members": [{"member": "HCl", "note": "Its own record lists a doubt. Its path starts after some of the surface's atoms have changed their bonds, whose barrier wasn't calculated.", "r²SCAN+rVV10": -0.44, "HSE06-D3(BJ)": -0.42, "rev-vdW-DF2": -0.42, "RPBE": -0.04, "ωB97M-V on a cluster": -0.4}, {"member": "HF", "r²SCAN+rVV10": -0.75, "HSE06-D3(BJ)": -0.7, "rev-vdW-DF2": -0.69, "RPBE": -0.44}, {"member": "H₂O", "note": "Its own record lists a doubt.", "r²SCAN+rVV10": -0.93, "HSE06-D3(BJ)": -0.76, "rev-vdW-DF2": -0.78, "RPBE": -0.23}], "agreement": {"margin": 0.03, "all methods but RPBE and ωB97M-V on a cluster": {"on_each_member's_sign": {"agree": 3, "disagree": 0}, "on_each_pair's_order": {"agree": 3, "disagree": 0}}, "all methods": {"on_each_member's_sign": {"agree": 3, "disagree": 0}, "on_each_pair's_order": {"agree": 2, "disagree": 1}}, "HSE06-D3(BJ) against r²SCAN+rVV10": {"on_each_member's_sign": {"agree": 3, "disagree": 0}, "on_each_pair's_order": {"agree": 3, "disagree": 0}, "mean_difference": 0.08, "mean_absolute_difference_as_percent_of_the_mean_size": 11.3, "mean_absolute_difference_in_changes_between_members_as_percent_of_their_mean_size": 30.6}, "rev-vdW-DF2 against r²SCAN+rVV10": {"on_each_member's_sign": {"agree": 3, "disagree": 0}, "on_each_pair's_order": {"agree": 3, "disagree": 0}, "mean_difference": 0.0767, "mean_absolute_difference_as_percent_of_the_mean_size": 10.8, "mean_absolute_difference_in_changes_between_members_as_percent_of_their_mean_size": 26.5}, "RPBE against r²SCAN+rVV10": {"on_each_member's_sign": {"agree": 3, "disagree": 0}, "on_each_pair's_order": {"agree": 2, "disagree": 1}, "mean_difference": 0.47, "mean_absolute_difference_as_percent_of_the_mean_size": 66.5, "mean_absolute_difference_in_changes_between_members_as_percent_of_their_mean_size": 79.6}}}, {"quantity": "the reaction energy, in eV", "methods_and_checks": [{"for": ["HCl"], "about": "Plane-wave PAW DFT on slabs in VASP 6.6.1, with no zero-point terms. A learned potential proposed the structures, r²SCAN+rVV10 converged them, and any other method is a single point on those. Where 17 saddles from the same search were set against experiments, mostly for small molecules on silicon and metals, r²SCAN+rVV10's energy from the gas was off by 0.38 eV on average (70% of their mean size), and too low in 16. Against seven measured activation energies of eliminations from silanes, halodisilanes and germanes in the gas, r²SCAN+rVV10 with zero-point terms was off by 0.18 eV on average (8%), and missed our mark on the changes between like reactions (0.28 eV off, or about 100% of their mean size). On those molecules ωB97M-V (7%) and CCSD(T) (5%) met our marks. The highest step of one atom's removal didn't predict the measured activation energies of eight whole etches of Si and SiO₂, and missed our mark. Three of those, all by halogens or their atoms, had a stage for which no path to a stable product was found, and the other five were off by 0.8 eV on average (about 80%). These checks, and any counts of repeated searches, are from calculations in our DFT code, another code. The quickest 26 of 28 steps that were searched afresh in both codes had the same sort of outcome, though in one a search found only a part of the path. Their r²SCAN+rVV10 barriers and other energies differed by a mean 0.018 eV (under 2%), and by at most 0.05 eV but for two reaction energies (0.13 and 0.28 eV), whose searches probably found different products. The other 2 weren't compared. RPBE has no dispersion term, so can put a state that dispersion binds, as it does a large adsorbed molecule, far too high. The methods' agreement is therefore also counted without it. A value “on a cluster” is a hybrid's on the slab, corrected to the named method on a cluster that is cut from it, and so isn't independent of that hybrid's."}, {"for": ["HF", "H₂O"], "about": "Plane-wave PAW DFT on slabs in VASP 6.6.1, with no zero-point terms. A learned potential proposed the structures, r²SCAN+rVV10 converged them, and any other method is a single point on those. Where 17 saddles from the same search were set against experiments, mostly for small molecules on silicon and metals, r²SCAN+rVV10's energy from the gas was off by 0.38 eV on average (70% of their mean size), and too low in 16. Against seven measured activation energies of eliminations from silanes, halodisilanes and germanes in the gas, r²SCAN+rVV10 with zero-point terms was off by 0.18 eV on average (8%), and missed our mark on the changes between like reactions (0.28 eV off, or about 100% of their mean size). On those molecules ωB97M-V (7%) and CCSD(T) (5%) met our marks. The highest step of one atom's removal didn't predict the measured activation energies of eight whole etches of Si and SiO₂, and missed our mark. Three of those, all by halogens or their atoms, had a stage for which no path to a stable product was found, and the other five were off by 0.8 eV on average (about 80%). These checks, and any counts of repeated searches, are from calculations in our DFT code, another code. The quickest 26 of 28 steps that were searched afresh in both codes had the same sort of outcome, though in one a search found only a part of the path. Their r²SCAN+rVV10 barriers and other energies differed by a mean 0.018 eV (under 2%), and by at most 0.05 eV but for two reaction energies (0.13 and 0.28 eV), whose searches probably found different products. The other 2 weren't compared. RPBE has no dispersion term, so can put a state that dispersion binds, as it does a large adsorbed molecule, far too high. The methods' agreement is therefore also counted without it."}], "members": [{"member": "HCl", "note": "Its own record lists a doubt. Its path starts after some of the surface's atoms have changed their bonds, whose barrier wasn't calculated. It's to the lowest product found. The path's own is +1.14 eV in r²SCAN+rVV10.", "r²SCAN+rVV10": 1.04, "HSE06-D3(BJ)": 1.0, "rev-vdW-DF2": 0.79, "RPBE": -0.01}, {"member": "HF", "note": "It's to the lowest product found. The path's own is +0.96 eV in r²SCAN+rVV10.", "r²SCAN+rVV10": 0.84, "HSE06-D3(BJ)": 0.86, "rev-vdW-DF2": 0.57, "RPBE": -0.24}, {"member": "H₂O", "note": "Its own record lists a doubt. It's to the lowest product found. The path's own is +1.47 eV in r²SCAN+rVV10.", "r²SCAN+rVV10": 1.33, "HSE06-D3(BJ)": 1.32, "rev-vdW-DF2": 1.05, "RPBE": 0.31}], "agreement": {"margin": 0.03, "all methods but RPBE": {"on_each_member's_sign": {"agree": 3, "disagree": 0}, "on_each_pair's_order": {"agree": 3, "disagree": 0}}, "all methods": {"on_each_member's_sign": {"agree": 1, "disagree": 1, "too_close_to_tell": 1}, "on_each_pair's_order": {"agree": 3, "disagree": 0}}, "HSE06-D3(BJ) against r²SCAN+rVV10": {"on_each_member's_sign": {"agree": 3, "disagree": 0}, "on_each_pair's_order": {"agree": 3, "disagree": 0}, "mean_difference": -0.01, "mean_absolute_difference_as_percent_of_the_mean_size": 2.2, "mean_absolute_difference_in_changes_between_members_as_percent_of_their_mean_size": 12.2}, "rev-vdW-DF2 against r²SCAN+rVV10": {"on_each_member's_sign": {"agree": 3, "disagree": 0}, "on_each_pair's_order": {"agree": 3, "disagree": 0}, "mean_difference": -0.267, "mean_absolute_difference_as_percent_of_the_mean_size": 24.9, "mean_absolute_difference_in_changes_between_members_as_percent_of_their_mean_size": 6.1}, "RPBE against r²SCAN+rVV10": {"on_each_member's_sign": {"agree": 1, "disagree": 1, "too_close_to_tell": 1}, "on_each_pair's_order": {"agree": 3, "disagree": 0}, "mean_difference": -1.05, "mean_absolute_difference_as_percent_of_the_mean_size": 98.1, "mean_absolute_difference_in_changes_between_members_as_percent_of_their_mean_size": 12.2}}}]}